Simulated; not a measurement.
{"formula": "Ba6Ge2NF", "space_group": "Fm-3m", "property": "band gap", "method": {"name": "HSE06, without phonons or spin–orbit coupling", "program": "dft", "known_error": "In our tests HSE06 closed several narrow gaps, of up to 0.3 eV, and an optical one of 0.75 eV. A zero can also be false where the real crystal has a lower symmetry."}, "notes": ["The calculation keeps the crystal's symmetry, so it could miss a gap that needs orbitals or charges to order, or atoms to pair."], "caution": "The crystal's structure or ground state is in some doubt; see the notes after the results.", "values": {"band_gap_eV": 0.0}, "structure": {"cell": {"a": 10.797}, "sites": [["Ba", "24e", 0.2436, 0, 0], ["Ge", "8c", 0.25, 0.25, 0.25], ["N", "4a", 0, 0, 0], ["F", "4b", 0.5, 0.5, 0.5]], "relaxed_in": "r²SCAN+rVV10", "starting_structure": "a calculated one from the Alexandria database"}, "ground_state": {"method": "r²SCAN+rVV10", "program": "dft", "energy_above_hull_meV_per_atom": 48, "band_gap_eV": 0.0, "magnetic_order": "none"}, "notes_on_the_results": {"notes": ["The valence and conduction bands overlap, by at least 0.16 eV.", "The remaining notes are on the crystal's structure and ground state.", "The crystal lies 48 meV per atom above another structure of this formula, one from Alexandria in space group P2_1/c.", "The ground state's bands, in r²SCAN+rVV10, touch or overlap only slightly, and that functional can close a real gap."]}, "run_times": {"this_property": ["HSE06 single point with band energies (10 atoms, 4×4×4 k-mesh, bands at 1 k-point): 10 s on 16 vCPUs (AMD EPYC)."]}}